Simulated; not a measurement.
{"subject": "InSb with S on 3.12% of the Sb sites (4.5×10²⁰ cm⁻³)", "series": ["Dopants on 3.12% of the Sb sites of InSb (4.5×10²⁰ cm⁻³)", "S on Sb in InSb"], "host": {"name": "InSb", "space_group": "F-43m", "conventional_vectors_ang": {"a": [6.521, 0.0, 0.0], "b": [0.0, 6.521, 0.0], "c": [0.0, 0.0, 6.521]}, "about": "Its lattice was relaxed beforehand in our DFT code, with r²SCAN+rVV10.", "conduction_edge_at": "Γ", "valence_edge_at": "Γ"}, "cell": {"about": "One neutral dopant in a periodic cell with the undoped lattice, so the dopants form an ordered array, all of them substitutional, with no pairs, clusters or compensating defects. It doesn't show whether so much can be dissolved, or how much of it would be active in a real sample. In particular, one neutral dopant can't form a negative DX centre by taking another's electron.", "formula": "In32Sb31S", "nearest_dopants_apart_ang": 13.0, "vectors_ang": [[13.041, 0.0, 0.0], [0.0, 13.041, 0.0], [0.0, 0.0, 13.041]]}, "structure": {"method": "r²SCAN in VASP 6.6.1 (our patched build), on a k-mesh of 3×3×3, through Γ, with our own optimiser. PBEsol first relaxed 6 starts with no symmetry in a cell of 64 atoms: the dopant on its site, with its neighbours moved out or in, with a bond broken in either of two ways, and shaken. r²SCAN then relaxed the lowest few there, each with the symmetry that it nearly had, and the best once more with no symmetry and a bond stretched. A form with less symmetry is taken only if it's lower by about 0.03 eV. In r²SCAN, a dopant whose valence differs from the replaced atom's began with a moment, and unless one is given lost it, or was lower without it. A hybrid's own relaxation, which wasn't run, might trap a carrier that this leaves free.", "site": "Sb site, beside 4 In", "point_group": "-43m", "keeps_the_site's_symmetry": true, "dopant's_move_ang": 0.0, "bonds_ang": ["In 2.700", "In 2.700", "In 2.700", "In 2.700"], "the_replaced_atom's_bonds_ang": ["In 2.824", "In 2.824", "In 2.824", "In 2.824"], "atoms_near_the_dopant_ang": ["S 0.000 0.000 0.000", "In 1.559 -1.559 1.559", "In 1.559 1.559 -1.559", "In -1.559 -1.559 -1.559", "In -1.559 1.559 1.559"]}, "lattice_strain": {"method": "r²SCAN in VASP 6.6.1 (our patched build): the doped cell's stress, less the undoped cell's and corrected for the plane waves' cutoff and the forces left on its atoms, over the host's stiffness. This is the strain that would free the cell, to first order, averaged over the dopant's orientations. It includes the free carriers' own effect. The bands below are at the undoped lattice, and the gap's further change is the undoped host's under this strain, in r²SCAN.", "known_error": "Against measured lattices, for 17 dopants in Si, Ge, diamond, GaAs, GaSb and two oxides, the median error in the strain over the dopants' density was 0.25 Å³, or 9%, with every sign right, which passed our check. In those oxides, Nb's in SrTiO₃ was 1% too large, and Sn's in In₂O₃ 37% too small. It has no layered host. ", "mean_linear_strain_percent": -0.119, "linear_strain_over_the_dopants'_density_ang3": -2.64, "gap's_further_change_eV": 0.022}, "bands": {"method": "Each method is a self-consistent run in VASP 6.6.1 (our patched build) on the structure above, with a Gaussian smearing of 0.08 eV and no spin–orbit coupling. Our own script unfolds its orbitals by projecting them on the host's Bloch states. A doped cell's band edge is where most of the weight of the host's edge state has gone, so the dopant's own states may lie in the gap beyond it. Where the dopant splits degenerate states, an edge or valley is the mean of those that fold onto one k-point of the cell. Changes are from the same cell with no dopant, and an edge's own shift is against the mean potential at the cores of the host's atoms beyond the dopant's neighbours. A share on an atom is that of the weight within all the atoms' spheres. Carriers count as free where over half of their orbital (or 35%, if that gives a whole number of them) lies on the host's few states nearest the edge, or nearly all on its nearest dozen, and the edge itself holds some. Two filled orbitals that share one such state evenly count as one. The plane waves reach 330 eV, with the PAW files In_d_GW, S_GW and Sb_GW. The undoped host's Fermi surface for that many carriers comes from fine k-meshes of its primitive cell, in the same method, at 0 K, and gives the rigid bands' values. The unfolded band's shift and slope at 2 pairs of k-points then give the values with the dopant, and those with the same carriers in a uniform background in its place. Those points lie away from the array's Bragg planes, on HSE06's surface for the nearest of 0.5, 1, 2 or 3 carriers in the cell. An ordered array also slows an orbital just by mixing in the host's states that it folds nearby, as a random alloy wouldn't. So the slope is divided by that which the same mixture of up to 14 of the nearest would have in the rigid bands. The Fermi level and the edges keep the array's repulsion between those states, except among nearly level ones, whose mean is taken. The optical mass is ne²/ε₀ωp², with ωp unscreened, so a measured plasma edge lies lower by about √ε∞. It has no enhancement by phonons. None of these functionals has the carriers' dynamical screening, which narrows a real doped crystal's gap, and only the hybrid has part of their exchange. The absorption edge is the lowest vertical transition that the carriers don't block, whether or not it's allowed, with no excitons or band tails. The band that holds no carriers is taken to shift as its edge does. The array folds host states near the conduction edge onto each other, and the dopant's self-consistent potential mixes them. The scattering potential is the root-mean-square matrix element between those that first become nearly level, about 0.74 eV from the edge and 0.83 Å⁻¹ apart, times the cell's volume. Where a second band is nearly level at the same wavevector, the mean includes the element with it too, which may be zero by symmetry. In the Born approximation the rate of scattering between them goes as its square. It isn't a mobility, and says nothing of scattering between other states. It's left out where the dopant mixes them strongly with further levels.", "known_error": "The masses missed our check against measured plasma energies: for 10 pairs of host and dopant, HSE06's median error was 32%, and the meta-GGAs' 19 to 34%. In HSE06, Mo in In₂O₃ got no mass, and counts as a miss. P in Ge was within 1%, Sn in In₂O₃ about 10% too light, C in GaAs 45% too heavy, and Nb in SrTiO₃ 65% too light. Two labs' masses for Al in ZnO themselves differ by a factor of 1.8. The rise of the absorption edge, or of the Fermi level over the valence edge, missed our check: for 10 donors in oxides and GaN, HSE06's was always above the measured one, by a median of 0.24 eV, or 82%, and the meta-GGAs' by 0.23 to 0.29 eV. It had the right order in 39 of the 41 pairs of one lab's samples that differ by over 0.05 eV. The gap's narrowing by carriers missed our check: for Si in β-Ga₂O₃ and Zn in GaAs, HSE06 gave only about 12% of that inferred from measurements, and the meta-GGAs about 5%. In our tests on F in ZnO and Al in Si, a cutoff of 620 eV with finer grids moved the meta-GGAs' change of gap, Fermi level and mass by at most 1%. For Al in 54 atoms of Si, a finer k-mesh moved HSE06's by 3%, 1% and under 1%. The array's shape matters. For 147 dopants in two shapes of cell, scaled to one concentration, r²SCAN's change of gap differed by a median of 0.012 eV (28% of it), and for one in ten by over 0.04 eV, or more than its own size. Between two shapes of cell, for 120 donors and acceptors in r²SCAN, the dopant's effect on the Fermi level differed by a median of 0.006 eV (2% of its depth), and for one in ten by over 0.04 eV (9%). Its effect on the mass differed by under 4% of the mass for nine in ten. ", "HSE06, a screened hybrid": {"k_mesh": "2×2×2, shifted off Γ", "spin": "It was run without spin.", "outcome": "Each dopant gives 1 free electron to the host's conduction band, or 4.5×10²⁰ cm⁻³.", "undoped_gap_eV": 0.317, "gap_change_eV": -0.172, "conduction_edge": {"shift_eV": -0.243, "weight_kept_percent": 85, "on_the_dopant_percent": 2.3, "split_between": [{"shift_eV": -0.243, "weight_percent": 85}, {"shift_eV": 0.519, "weight_percent": 11}]}, "valence_edge": {"shift_eV": -0.071, "weight_kept_percent": 96, "on_the_dopant_percent": 0.8}, "free_electrons": {"undoped_in_a_uniform_background": {"gap_change_eV": -0.012, "absorption_edge's_rise_eV": 1.014, "optical_mass_in_electron_masses": 0.175, "unscreened_plasma_energy_eV": 1.89}, "undoped_with_rigid_bands": {"absorption_edge's_rise_eV": 1.031, "optical_mass_in_electron_masses": 0.176, "unscreened_plasma_energy_eV": 1.88, "states_at_the_fermi_level_per_eV_cm3": 2.5e+21}}, "band_at_the_fermi_surface": {"slope_over_the_undoped_band's": 0.99, "with_only_the_seven_nearest_put_down_to_the_array": 0.97, "with_the_array's_own_slowing": 0.91, "weight_kept_percent": 90, "on_the_dopant_percent": 3.7, "mostly_in_its_shell": "s", "on_the_replaced_atom_when_undoped_percent": 1.5}, "scattering_potential_for_electrons_eV_ang3": 320.0, "notes": ["The dopant's effect on the Fermi level's depth is uncertain, as another method's note shows."]}, "r²SCAN, a meta-GGA": {"k_mesh": "6×6×6, shifted off Γ", "spin": "It was run without spin.", "outcome": "Each dopant gives 1 free electron to the host's conduction band, or 4.5×10²⁰ cm⁻³.", "gap_change_eV": -0.148, "conduction_edge": {"shift_eV": -0.218, "weight_kept_percent": 86, "on_the_dopant_percent": 2.1, "split_between": [{"shift_eV": -0.218, "weight_percent": 85}, {"shift_eV": 0.486, "weight_percent": 11}]}, "valence_edge": {"shift_eV": -0.071, "weight_kept_percent": 95, "on_the_dopant_percent": 0.9}, "free_electrons": {"undoped_in_a_uniform_background": {"gap_change_eV": -0.002, "absorption_edge's_rise_eV": 0.982, "optical_mass_in_electron_masses": 0.179, "unscreened_plasma_energy_eV": 1.87}, "undoped_with_rigid_bands": {"absorption_edge's_rise_eV": 0.988, "optical_mass_in_electron_masses": 0.179, "unscreened_plasma_energy_eV": 1.86, "states_at_the_fermi_level_per_eV_cm3": 2.6e+21}, "rigid_bands'_change_with_spin_orbit_coupling": {"fermi_level's_depth_eV": -0.122, "optical_mass_percent": -1}}, "band_at_the_fermi_surface": {"slope_over_the_undoped_band's": 0.99, "with_only_the_seven_nearest_put_down_to_the_array": 0.97, "with_the_array's_own_slowing": 0.91, "weight_kept_percent": 90, "on_the_dopant_percent": 3.6, "mostly_in_its_shell": "s", "on_the_replaced_atom_when_undoped_percent": 1.4}, "notes": ["The dopant's effect on the Fermi level's depth is uncertain. Against the uniform background it's +0.13 eV by the sampled k-points, but +0.03 eV by the two cells' own k-meshes, of a depth of 1.07 eV.", "The conduction edge has fallen below the valence edge, so the gap is inverted."]}, "TASK, a meta-GGA made for band gaps": {"k_mesh": "6×6×6, shifted off Γ", "spin": "It was run without spin.", "outcome": "Each dopant gives 1 free electron to the host's conduction band, or 4.5×10²⁰ cm⁻³.", "gap_change_eV": -0.138, "conduction_edge": {"shift_eV": -0.216, "weight_kept_percent": 88, "on_the_dopant_percent": 2.3, "split_between": [{"shift_eV": -0.216, "weight_percent": 88}, {"shift_eV": 0.573, "weight_percent": 9}]}, "valence_edge": {"shift_eV": -0.078, "weight_kept_percent": 95, "on_the_dopant_percent": 0.9}, "free_electrons": {"undoped_in_a_uniform_background": {"gap_change_eV": -0.009, "absorption_edge's_rise_eV": 1.047, "optical_mass_in_electron_masses": 0.19, "unscreened_plasma_energy_eV": 1.81}, "undoped_with_rigid_bands": {"absorption_edge's_rise_eV": 1.06, "optical_mass_in_electron_masses": 0.191, "unscreened_plasma_energy_eV": 1.8, "states_at_the_fermi_level_per_eV_cm3": 2.8e+21}}, "band_at_the_fermi_surface": {"slope_over_the_undoped_band's": 0.88, "at_each_pair_of_k_points": [0.87, 0.89], "with_only_the_seven_nearest_put_down_to_the_array": 0.85, "with_the_array's_own_slowing": 0.73, "weight_kept_percent": 79, "on_the_dopant_percent": 4.0, "mostly_in_its_shell": "s", "on_the_replaced_atom_when_undoped_percent": 1.6}, "scattering_potential_for_electrons_eV_ang3": 300.0, "notes": ["The dopant's effect on the Fermi level's depth is uncertain. Against the uniform background it's +0.09 eV by the sampled k-points, but +0.02 eV by the two cells' own k-meshes, of a depth of 1.08 eV."]}, "LAK, a meta-GGA made for gaps and bonding": {"k_mesh": "6×6×6, shifted off Γ", "spin": "It was run without spin.", "outcome": "Each dopant gives 1 free electron to the host's conduction band, or 4.5×10²⁰ cm⁻³.", "gap_change_eV": -0.162, "conduction_edge": {"shift_eV": -0.231, "weight_kept_percent": 83, "on_the_dopant_percent": 2.3, "split_between": [{"shift_eV": -0.231, "weight_percent": 83}, {"shift_eV": 0.42, "weight_percent": 13}]}, "valence_edge": {"shift_eV": -0.069, "weight_kept_percent": 95, "on_the_dopant_percent": 0.8}, "free_electrons": {"undoped_in_a_uniform_background": {"gap_change_eV": -0.005, "absorption_edge's_rise_eV": 0.9, "optical_mass_in_electron_masses": 0.184, "unscreened_plasma_energy_eV": 1.84}, "undoped_with_rigid_bands": {"absorption_edge's_rise_eV": 0.907, "optical_mass_in_electron_masses": 0.184, "unscreened_plasma_energy_eV": 1.84, "states_at_the_fermi_level_per_eV_cm3": 2.7e+21}}, "band_at_the_fermi_surface": {"slope_over_the_undoped_band's": 0.98, "with_only_the_seven_nearest_put_down_to_the_array": 0.96, "with_the_array's_own_slowing": 0.9, "weight_kept_percent": 90, "on_the_dopant_percent": 3.7, "mostly_in_its_shell": "s", "on_the_replaced_atom_when_undoped_percent": 1.5}, "notes": ["The dopant's effect on the Fermi level's depth is uncertain. Against the uniform background it's +0.14 eV by the sampled k-points, but +0.03 eV by the two cells' own k-meshes, of a depth of 1.00 eV."]}}, "run_times": ["PBEsol relaxation of a doped cell in VASP, 6 runs (64 atoms): 265 to 508 s each on 8 vCPUs (AMD EPYC, Intel Xeon).", "r²SCAN relaxation of a doped cell in VASP, 2 runs (64 atoms): 894 to 3,773 s each on 32 vCPUs (AMD EPYC, Intel Xeon).", "r²SCAN bands of the doped cell in VASP (64 atoms): 1,196 s on 32 vCPUs (AMD EPYC).", "r²SCAN stress of the doped cell in VASP (64 atoms): 1,471 s on 32 vCPUs (AMD EPYC).", "r²SCAN stress of the undoped cell in VASP (64 atoms): 1,483 s on 32 vCPUs (AMD EPYC).", "r²SCAN bands of the undoped cell in VASP (64 atoms): 1,337 s on 32 vCPUs (AMD EPYC).", "r²SCAN bands of the undoped cell with carriers in a uniform background in VASP (64 atoms): 1,053 s on 32 vCPUs (Intel Xeon).", "TASK bands of the doped cell in VASP (64 atoms): 1,175 s on 32 vCPUs (Intel Xeon).", "TASK bands of the undoped cell in VASP (64 atoms): 1,021 s on 32 vCPUs (Intel Xeon).", "TASK bands of the undoped cell with carriers in a uniform background in VASP (64 atoms): 1,226 s on 32 vCPUs (AMD EPYC).", "LAK bands of the doped cell in VASP (64 atoms): 1,768 s on 32 vCPUs (Intel Xeon).", "LAK bands of the undoped cell in VASP (64 atoms): 1,173 s on 32 vCPUs (AMD EPYC).", "LAK bands of the undoped cell with carriers in a uniform background in VASP (64 atoms): 1,298 s on 32 vCPUs (AMD EPYC).", "HSE06 bands of the doped cell in VASP (64 atoms): 6,362 s on 32 vCPUs (AMD EPYC).", "HSE06 bands of the undoped cell in VASP (64 atoms): 4,522 s on 32 vCPUs (Intel Xeon).", "HSE06 bands of the undoped cell with carriers in a uniform background in VASP (64 atoms): 6,129 s on 32 vCPUs (Intel Xeon)."]}